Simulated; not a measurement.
{"material": "amorphous Nb₀.₇Ga₀.₃O₂.₂ on GaN", "family": "amorphous insulators on GaN and silicon carbide", "design": {"channel": "GaN", "host": "Nb", "guest": "Ga", "share": 0.3, "nitrogen": 0}, "what": "one periodic stack of amorphous Nb₀.₇Ga₀.₃O₂.₂ and GaN(0001), with two interfaces", "formula": "Ga130Nb24H18N120O84", "method": "Quenched from the melt with the learned potential PET-MAD, and partly relaxed in r²SCAN with the channel's inner planes held. The barriers use this stack's line-up, HSE06 edges for the channel, and dielectric-dependent PBE0 edges for the vibrating glass. The channel is two mirrored halves, whose backs are capped with hydrogen and face each other across a gap.", "check_against_measurements": {"summary": "Barriers for holes were compared with 18 photoemission values from three groups, mostly of simple oxides on GaN. A change of insulator within one group's values was 0.63 eV off, against 1.03 eV for predicting no change, but among the metal oxides alone it was hardly better than predicting no change. Barriers for electrons failed the same check (1.6 eV off, no better than no change), and oxynitrides, the interface's own dipole and the other properties are unchecked.", "properties": {"barrier for holes": {"bar": "missed, with an error in a change of 0.63 eV, where 0.5 was allowed and predicting no change gives 1.03", "least_change_taken_as_resolved": "0.65 eV"}}, "failed": {"barrier for electrons": "an error in a change of 1.63 eV, against a bar of 0.50 and 1.60 for predicting no change"}}, "known_limit": "Against 12 measured cases on GaN and SiC, ten of this method's conduction edges were within about 0.8 eV, as often high as low. MgO's was about 3 eV too low, and that of an oxide of Al and Ti 1.5 eV too high. So a change in the barrier for electrons between insulators was no better than predicting none.", "caveats": ["By our own rule, a cell is partly crystallised if its cations' strongest Bragg peak is over half a perfect crystal's. Glassy ones have 0.15 to 0.4 of it, and some lie between.", "The hybrid's gaps of these glasses can miss those of real films by about 2 eV either way. Silica's is 9.9 eV against a measured 8.9 (Afanas'ev and Stesmans, 2000), and MgO's barriers on GaN are 2.3 eV for holes and 0.1 for electrons, against a measured 1.2 and 2.8 (Supardan and colleagues, 2019)."], "quench_ps": 13.8, "partly_crystallised": false, "strongest_bragg_peak_of_the_cations": 0.224, "barriers_ev": {"electrons": 1.313, "holes": 1.2}, "r2scan_gap_at_one_k_point_ev": 1.788, "largest_force_left_ev_angstrom": 0.068, "structure_from_learned_potential": {"lattice_angstrom": [[9.567, 5.524, 0.0], [-9.567, 5.524, 0.0], [0.0, 0.0, 48.646]], "sites_fractional": [["Ga", 0.0058, 0.5077, 0.578], ["Ga", 0.1596, 0.8353, 0.576], ["Ga", 0.0018, 0.0078, 0.576], ["Ga", 0.1723, 0.3384, 0.5774], ["Ga", 0.3374, 0.6716, 0.5749], ["Ga", 0.3352, 0.1675, 0.5778], ["Ga", 0.4996, 0.5031, 0.5736], ["Ga", 0.671, 0.8422, 0.5772], ["Ga", 0.5005, 0.004, 0.5771], ["Ga", 0.6689, 0.342, 0.5785], ["Ga", 0.8294, 0.6689, 0.5773], ["Ga", 0.832, 0.1739, 0.5776], ["N", 0.1688, 0.6717, 0.5637], ["N", 0.3308, 0.9987, 0.5639], ["N", 0.1729, 0.1735, 0.5638], ["N", 0.3332, 0.5037, 0.562], ["N", 0.5033, 0.8391, 0.5634], ["N", 0.5014, 0.3349, 0.5638], ["N", 0.6671, 0.6738, 0.5632], ["N", 0.8351, 0.0098, 0.5634], ["N", 0.6653, 0.174, 0.5639], ["N", 0.8377, 0.506, 0.5643], ["N", 0.9946, 0.8352, 0.5628], ["N", 0.0034, 0.3384, 0.5651], ["Ga", 0.1664, 0.6669, 0.5235], ["Ga", 0.3331, 0.9997, 0.5237], ["Ga", 0.168, 0.1678, 0.5237], ["Ga", 0.3328, 0.5, 0.5226], ["Ga", 0.501, 0.8345, 0.5234], ["Ga", 0.5005, 0.3324, 0.5236], ["Ga", 0.6677, 0.6685, 0.5233], ["Ga", 0.8335, 0.0014, 0.5236], ["Ga", 0.6666, 0.168, 0.5239], ["Ga", 0.834, 0.5008, 0.524], ["Ga", 0.9989, 0.8332, 0.5233], ["Ga", 0.0004, 0.3338, 0.5242], ["N", 0.0, 0.5, 0.5102], ["N", 0.1667, 0.8333, 0.5102], ["N", 0.0, 0.0, 0.5102], ["N", 0.1667, 0.3333, 0.5102], ["N", 0.3333, 0.6667, 0.5102], ["N", 0.3333, 0.1667, 0.5102], ["N", 0.5, 0.5, 0.5102], ["N", 0.6667, 0.8333, 0.5102], ["N", 0.5, 0.0, 0.5102], ["N", 0.6667, 0.3333, 0.5102], ["N", 0.8333, 0.6667, 0.5102], ["N", 0.8333, 0.1667, 0.5102], ["Ga", 0.0, 0.5, 0.47], ["Ga", 0.1667, 0.8333, 0.47], ["Ga", 0.0, 0.0, 0.47], ["Ga", 0.1667, 0.3333, 0.47], ["Ga", 0.3333, 0.6667, 0.47], ["Ga", 0.3333, 0.1667, 0.47], ["Ga", 0.5, 0.5, 0.47], ["Ga", 0.6667, 0.8333, 0.47], ["Ga", 0.5, 0.0, 0.47], ["Ga", 0.6667, 0.3333, 0.47], ["Ga", 0.8333, 0.6667, 0.47], ["Ga", 0.8333, 0.1667, 0.47], ["N", 0.1667, 0.6667, 0.4568], ["N", 0.3333, 1.0, 0.4568], ["N", 0.1667, 0.1667, 0.4568], ["N", 0.3333, 0.5, 0.4568], ["N", 0.5, 0.8333, 0.4568], ["N", 0.5, 0.3333, 0.4568], ["N", 0.6667, 0.6667, 0.4568], ["N", 0.8333, 1.0, 0.4568], ["N", 0.6667, 0.1667, 0.4568], ["N", 0.8333, 0.5, 0.4568], ["N", 0.0, 0.8333, 0.4568], ["N", 1.0, 0.3333, 0.4568], ["Ga", 0.1667, 0.6667, 0.4166], ["Ga", 0.3333, 1.0, 0.4166], ["Ga", 0.1667, 0.1667, 0.4166], ["Ga", 0.3333, 0.5, 0.4166], ["Ga", 0.5, 0.8333, 0.4166], ["Ga", 0.5, 0.3333, 0.4166], ["Ga", 0.6667, 0.6667, 0.4166], ["Ga", 0.8333, 1.0, 0.4166], ["Ga", 0.6667, 0.1667, 0.4166], ["Ga", 0.8333, 0.5, 0.4166], ["Ga", 0.0, 0.8333, 0.4166], ["Ga", 1.0, 0.3333, 0.4166], ["N", 0.0, 0.5, 0.4034], ["N", 0.1667, 0.8333, 0.4034], ["N", 0.0, 0.0, 0.4034], ["N", 0.1667, 0.3333, 0.4034], ["N", 0.3333, 0.6667, 0.4034], ["N", 0.3333, 0.1667, 0.4034], ["N", 0.5, 0.5, 0.4034], ["N", 0.6667, 0.8333, 0.4034], ["N", 0.5, 0.0, 0.4034], ["N", 0.6667, 0.3333, 0.4034], ["N", 0.8333, 0.6667, 0.4034], ["N", 0.8333, 0.1667, 0.4034], ["Ga", 0.0, 0.5, 0.3632], ["Ga", 0.1667, 0.8333, 0.3632], ["Ga", 0.0, 0.0, 0.3632], ["Ga", 0.1667, 0.3333, 0.3632], ["Ga", 0.3333, 0.6667, 0.3632], ["Ga", 0.3333, 0.1667, 0.3632], ["Ga", 0.5, 0.5, 0.3632], ["Ga", 0.6667, 0.8333, 0.3632], ["Ga", 0.5, 0.0, 0.3632], ["Ga", 0.6667, 0.3333, 0.3632], ["Ga", 0.8333, 0.6667, 0.3632], ["Ga", 0.8333, 0.1667, 0.3632], ["N", 0.1667, 0.6667, 0.3501], ["N", 0.3333, 1.0, 0.3501], ["N", 0.1667, 0.1667, 0.3501], ["N", 0.3333, 0.5, 0.3501], ["N", 0.5, 0.8333, 0.3501], ["N", 0.5, 0.3333, 0.3501], ["N", 0.6667, 0.6667, 0.3501], ["N", 0.8333, 1.0, 0.3501], ["N", 0.6667, 0.1667, 0.3501], ["N", 0.8333, 0.5, 0.3501], ["N", 0.0, 0.8333, 0.3501], ["N", 1.0, 0.3333, 0.3501], ["H", 0.3333, 1.0, 0.3291], ["H", 0.1667, 0.1667, 0.3291], ["H", 0.3333, 0.5, 0.3291], ["H", 0.5, 0.8333, 0.3291], ["H", 0.6667, 0.6667, 0.3291], ["H", 0.6667, 0.1667, 0.3291], ["H", 0.8333, 0.5, 0.3291], ["H", 0.0, 0.8333, 0.3291], ["H", 1.0, 0.3333, 0.3291], ["Ga", 0.0017, 0.5047, 0.9985], ["Ga", 0.168, 0.8336, 0.0004], ["Ga", 0.0023, 0.0017, 0.0018], ["Ga", 0.1679, 0.3356, 0.0067], ["Ga", 0.3349, 0.6699, 0.9998], ["Ga", 0.3387, 0.1707, 0.001], ["Ga", 0.5099, 0.5054, 0.0007], ["Ga", 0.6696, 0.8362, 0.0017], ["Ga", 0.5049, 0.0009, 0.9991], ["Ga", 0.6695, 0.3359, 0.0008], ["Ga", 0.8394, 0.6717, 0.0017], ["Ga", 0.8344, 0.1704, 0.997], ["N", 0.1687, 0.6676, 0.013], ["N", 0.3369, 0.0019, 0.0121], ["N", 0.1708, 0.1695, 0.0136], ["N", 0.3383, 0.5027, 0.0122], ["N", 0.5011, 0.8338, 0.0139], ["N", 0.5037, 0.3367, 0.0141], ["N", 0.6714, 0.6711, 0.0145], ["N", 0.8367, 0.0061, 0.0125], ["N", 0.6684, 0.1681, 0.0128], ["N", 0.8347, 0.5026, 0.0136], ["N", 0.0055, 0.8381, 0.0148], ["N", 0.0013, 0.3361, 0.013], ["Ga", 0.1664, 0.6664, 0.0531], ["Ga", 0.3342, 0.9998, 0.0529], ["Ga", 0.1674, 0.1657, 0.0544], ["Ga", 0.3359, 0.5023, 0.0538], ["Ga", 0.5002, 0.8338, 0.0535], ["Ga", 0.5013, 0.334, 0.0537], ["Ga", 0.6677, 0.6675, 0.0539], ["Ga", 0.8335, 0.0015, 0.053], ["Ga", 0.6668, 0.1665, 0.0529], ["Ga", 0.8335, 0.5003, 0.0534], ["Ga", 0.0008, 0.8334, 0.0541], ["Ga", 0.9977, 0.3334, 0.0535], ["N", 0.0, 0.5, 0.0665], ["N", 0.1667, 0.8333, 0.0665], ["N", 0.0, 0.0, 0.0665], ["N", 0.1667, 0.3333, 0.0665], ["N", 0.3333, 0.6667, 0.0665], ["N", 0.3333, 0.1667, 0.0665], ["N", 0.5, 0.5, 0.0665], ["N", 0.6667, 0.8333, 0.0665], ["N", 0.5, 0.0, 0.0665], ["N", 0.6667, 0.3333, 0.0665], ["N", 0.8333, 0.6667, 0.0665], ["N", 0.8333, 0.1667, 0.0665], ["Ga", 0.0, 0.5, 0.1068], ["Ga", 0.1667, 0.8333, 0.1068], ["Ga", 0.0, 0.0, 0.1068], ["Ga", 0.1667, 0.3333, 0.1068], ["Ga", 0.3333, 0.6667, 0.1068], ["Ga", 0.3333, 0.1667, 0.1068], ["Ga", 0.5, 0.5, 0.1068], ["Ga", 0.6667, 0.8333, 0.1068], ["Ga", 0.5, 0.0, 0.1068], ["Ga", 0.6667, 0.3333, 0.1068], ["Ga", 0.8333, 0.6667, 0.1068], ["Ga", 0.8333, 0.1667, 0.1068], ["N", 0.1667, 0.6667, 0.1199], ["N", 0.3333, 1.0, 0.1199], ["N", 0.1667, 0.1667, 0.1199], ["N", 0.3333, 0.5, 0.1199], ["N", 0.5, 0.8333, 0.1199], ["N", 0.5, 0.3333, 0.1199], ["N", 0.6667, 0.6667, 0.1199], ["N", 0.8333, 1.0, 0.1199], ["N", 0.6667, 0.1667, 0.1199], ["N", 0.8333, 0.5, 0.1199], ["N", 0.0, 0.8333, 0.1199], ["N", 1.0, 0.3333, 0.1199], ["Ga", 0.1667, 0.6667, 0.1602], ["Ga", 0.3333, 1.0, 0.1602], ["Ga", 0.1667, 0.1667, 0.1602], ["Ga", 0.3333, 0.5, 0.1602], ["Ga", 0.5, 0.8333, 0.1602], ["Ga", 0.5, 0.3333, 0.1602], ["Ga", 0.6667, 0.6667, 0.1602], ["Ga", 0.8333, 1.0, 0.1602], ["Ga", 0.6667, 0.1667, 0.1602], ["Ga", 0.8333, 0.5, 0.1602], ["Ga", 0.0, 0.8333, 0.1602], ["Ga", 1.0, 0.3333, 0.1602], ["N", 0.0, 0.5, 0.1733], ["N", 0.1667, 0.8333, 0.1733], ["N", 0.0, 0.0, 0.1733], ["N", 0.1667, 0.3333, 0.1733], ["N", 0.3333, 0.6667, 0.1733], ["N", 0.3333, 0.1667, 0.1733], ["N", 0.5, 0.5, 0.1733], ["N", 0.6667, 0.8333, 0.1733], ["N", 0.5, 0.0, 0.1733], ["N", 0.6667, 0.3333, 0.1733], ["N", 0.8333, 0.6667, 0.1733], ["N", 0.8333, 0.1667, 0.1733], ["Ga", 0.0, 0.5, 0.2136], ["Ga", 0.1667, 0.8333, 0.2136], ["Ga", 0.0, 0.0, 0.2136], ["Ga", 0.1667, 0.3333, 0.2136], ["Ga", 0.3333, 0.6667, 0.2136], ["Ga", 0.3333, 0.1667, 0.2136], ["Ga", 0.5, 0.5, 0.2136], ["Ga", 0.6667, 0.8333, 0.2136], ["Ga", 0.5, 0.0, 0.2136], ["Ga", 0.6667, 0.3333, 0.2136], ["Ga", 0.8333, 0.6667, 0.2136], ["Ga", 0.8333, 0.1667, 0.2136], ["N", 0.1667, 0.6667, 0.2267], ["N", 0.3333, 1.0, 0.2267], ["N", 0.1667, 0.1667, 0.2267], ["N", 0.3333, 0.5, 0.2267], ["N", 0.5, 0.8333, 0.2267], ["N", 0.5, 0.3333, 0.2267], ["N", 0.6667, 0.6667, 0.2267], ["N", 0.8333, 1.0, 0.2267], ["N", 0.6667, 0.1667, 0.2267], ["N", 0.8333, 0.5, 0.2267], ["N", 0.0, 0.8333, 0.2267], ["N", 1.0, 0.3333, 0.2267], ["H", 0.3333, 1.0, 0.2477], ["H", 0.1667, 0.1667, 0.2477], ["H", 0.3333, 0.5, 0.2477], ["H", 0.5, 0.8333, 0.2477], ["H", 0.6667, 0.6667, 0.2477], ["H", 0.6667, 0.1667, 0.2477], ["H", 0.8333, 0.5, 0.2477], ["H", 0.0, 0.8333, 0.2477], ["H", 1.0, 0.3333, 0.2477], ["O", 0.807, 0.6786, 0.6158], ["Nb", 0.6655, 0.0091, 0.638], ["O", 0.9951, 0.6966, 0.8973], ["O", 0.2188, 0.4887, 0.7612], ["O", 0.5824, 0.5734, 0.8197], ["O", 0.7531, 0.0437, 0.8188], ["O", 0.1713, 0.7318, 0.756], ["O", 0.0141, 0.5128, 0.617], ["O", 0.4156, 0.3685, 0.8631], ["O", 0.2508, 0.5988, 0.6596], ["O", 0.6881, 0.8903, 0.6144], ["O", 0.5124, 0.2423, 0.9118], ["O", 0.5983, 0.5231, 0.76], ["Nb", 0.0277, 0.8745, 0.9427], ["O", 0.6877, 0.8175, 0.7856], ["Nb", 0.5085, 0.3393, 0.9418], ["O", 0.8363, 0.3615, 0.6683], ["O", 0.3034, 0.1118, 0.6725], ["Nb", 0.7319, 0.063, 0.8556], ["O", 0.0399, 0.678, 0.6655], ["O", 0.1628, 0.9872, 0.9141], ["O", 0.1005, 0.6998, 0.8196], ["O", 0.3696, 0.3915, 0.9204], ["O", 0.8554, 0.7198, 0.965], ["Nb", 0.3486, 0.5217, 0.6345], ["Nb", 0.8777, 0.7668, 0.694], ["Nb", 0.578, 0.5466, 0.8557], ["O", 0.0593, 0.8684, 0.7723], ["O", 0.0142, 0.0086, 0.6124], ["O", 0.8559, 0.8258, 0.9202], ["O", 0.8417, 0.653, 0.7958], ["Nb", 0.6956, 0.697, 0.9388], ["Ga", 0.967, 0.8444, 0.6271], ["O", 0.2761, 0.3927, 0.672], ["Ga", 0.262, 0.5252, 0.6934], ["O", 0.4326, 0.8405, 0.9069], ["O", 0.9525, 0.5141, 0.8628], ["Nb", 0.7504, 0.2026, 0.6916], ["O", 0.5863, 0.1232, 0.6609], ["Nb", 0.1598, 0.6959, 0.641], ["O", 0.9867, 0.6963, 0.7178], ["Nb", 0.305, 0.6576, 0.7492], ["O", 0.9801, 0.5029, 0.9622], ["Ga", 0.677, 0.6503, 0.7867], ["O", 0.4408, 0.6004, 0.8712], ["O", 0.7662, 0.4649, 0.723], ["O", 0.5647, 0.0185, 0.7758], ["Nb", 0.8164, 0.5452, 0.8915], ["O", 0.1406, 0.8282, 0.9628], ["Nb", 0.5861, 0.844, 0.7049], ["O", 0.412, 0.6374, 0.7161], ["Nb", 0.0948, 0.7122, 0.8591], ["O", 0.3556, 0.1002, 0.866], ["O", 0.7629, 0.5977, 0.6717], ["Nb", 0.5784, 0.8935, 0.7983], ["O", 0.6634, 0.8998, 0.8758], ["O", 0.5295, 0.2326, 0.7615], ["O", 0.8049, 0.104, 0.6645], ["O", 0.3421, 0.6748, 0.9616], ["Ga", 0.368, 0.2959, 0.6808], ["O", 0.0325, 0.0113, 0.964], ["O", 0.4609, 0.8767, 0.7276], ["O", 0.5186, 0.3457, 0.6563], ["Nb", 0.2963, 0.4039, 0.8882], ["Nb", 0.1832, 0.047, 0.8781], ["O", 0.7194, 0.0234, 0.7122], ["Ga", 0.9688, 0.3762, 0.8836], ["O", 0.5606, 0.8637, 0.6681], ["O", 0.6554, 0.8187, 0.9637], ["O", 0.4984, 0.5106, 0.6111], ["O", 0.1393, 0.5562, 0.7141], ["Nb", 0.014, 0.6856, 0.7859], ["O", 0.3044, 0.8839, 0.6504], ["O", 0.9442, 0.5062, 0.7673], ["Nb", 0.9524, 0.498, 0.7287], ["O", 0.2172, 0.3697, 0.6148], ["Nb", 0.4837, 0.8146, 0.9412], ["O", 0.4313, 0.3406, 0.7154], ["O", 0.9028, 0.2049, 0.8698], ["O", 0.8082, 0.1948, 0.6151], ["O", 0.0819, 0.8842, 0.8571], ["O", 0.3368, 0.662, 0.613], ["Ga", 0.4635, 0.7885, 0.8712], ["O", 0.5555, 0.5182, 0.9634], ["O", 0.1052, 0.7978, 0.6131], ["O", 0.5177, 0.0111, 0.6149], ["Ga", 0.5009, 0.0582, 0.7431], ["O", 0.7241, 0.7736, 0.708], ["Ga", 0.8433, 0.3658, 0.631], ["O", 0.7584, 0.6626, 0.8712], ["O", 0.6997, 0.3917, 0.6162], ["O", 0.6601, 0.415, 0.8651], ["O", 0.2598, 0.7373, 0.8675], ["O", 0.4169, 0.737, 0.7803], ["Nb", 0.5794, 0.376, 0.7382], ["O", 0.6644, 0.3339, 0.9618], ["O", 0.4958, 0.8548, 0.8343], ["O", 0.8455, 0.3885, 0.9092], ["Nb", 0.6391, 0.5235, 0.642], ["O", 0.5525, 0.6972, 0.9203], ["O", 0.0262, 0.9359, 0.7155], ["Nb", 0.4062, 0.0806, 0.6461], ["O", 0.8927, 0.3137, 0.7194], ["O", 0.8349, 0.1923, 0.9603], ["Ga", 0.8387, 0.3472, 0.9473], ["O", 0.368, 0.2117, 0.9638], ["O", 0.5268, 0.5951, 0.6563], ["Ga", 0.5365, 0.2313, 0.8746], ["O", 0.5106, 0.9692, 0.9619], ["O", 0.6935, 0.5258, 0.921], ["O", 0.6031, 0.1861, 0.7144], ["O", 0.162, 0.2053, 0.8791], ["O", 0.9405, 0.8706, 0.6632], ["O", 0.152, 0.444, 0.893], ["Nb", 0.1308, 0.8819, 0.7364], ["O", 0.6205, 0.138, 0.8633], ["O", 0.3136, 0.0102, 0.7347], ["O", 0.362, 0.1443, 0.6144]]}, "structure_after_r2scan": {"lattice_angstrom": [[9.567, 5.524, 0.0], [-9.567, 5.524, 0.0], [0.0, 0.0, 48.646]], "sites_fractional": [["Ga", 0.0027, 0.5019, 0.5778], ["Ga", 0.1577, 0.8298, 0.5762], ["Ga", 0.9998, 0.0019, 0.5763], ["Ga", 0.1702, 0.3333, 0.5769], ["Ga", 0.3359, 0.6666, 0.575], ["Ga", 0.3334, 0.1622, 0.5777], ["Ga", 0.4979, 0.4985, 0.5734], ["Ga", 0.6687, 0.8367, 0.5765], ["Ga", 0.4984, 0.9993, 0.5766], ["Ga", 0.6671, 0.3366, 0.5781], ["Ga", 0.8275, 0.6639, 0.5772], ["Ga", 0.8297, 0.1677, 0.5775], ["N", 0.1671, 0.6664, 0.5639], ["N", 0.3287, 0.9937, 0.5637], ["N", 0.1705, 0.1679, 0.5639], ["N", 0.3318, 0.4994, 0.5619], ["N", 0.5011, 0.8343, 0.5632], ["N", 0.4995, 0.33, 0.5637], ["N", 0.6655, 0.6689, 0.5631], ["N", 0.8336, 0.0048, 0.5634], ["N", 0.6639, 0.1694, 0.5637], ["N", 0.8356, 0.5014, 0.5641], ["N", 0.9933, 0.8304, 0.5628], ["N", 0.0011, 0.3333, 0.5649], ["Ga", 0.1663, 0.6665, 0.5236], ["Ga", 0.3327, 0.999, 0.5237], ["Ga", 0.1676, 0.167, 0.5238], ["Ga", 0.3326, 0.4997, 0.5226], ["Ga", 0.5006, 0.8338, 0.5234], ["Ga", 0.5001, 0.3318, 0.5236], ["Ga", 0.6675, 0.668, 0.5232], ["Ga", 0.8336, 0.0011, 0.5236], ["Ga", 0.6664, 0.1674, 0.5238], ["Ga", 0.8337, 0.5004, 0.5239], ["Ga", 0.9987, 0.8327, 0.5233], ["Ga", 0.0001, 0.3332, 0.5242], ["N", 0.0, 0.5, 0.5102], ["N", 0.1667, 0.8333, 0.5102], ["N", 0.0, 0.0, 0.5102], ["N", 0.1667, 0.3333, 0.5102], ["N", 0.3333, 0.6667, 0.5102], ["N", 0.3333, 0.1667, 0.5102], ["N", 0.5, 0.5, 0.5102], ["N", 0.6667, 0.8333, 0.5102], ["N", 0.5, 0.0, 0.5102], ["N", 0.6667, 0.3333, 0.5102], ["N", 0.8333, 0.6667, 0.5102], ["N", 0.8333, 0.1667, 0.5102], ["Ga", 0.0, 0.5, 0.47], ["Ga", 0.1667, 0.8333, 0.47], ["Ga", 0.0, 0.0, 0.47], ["Ga", 0.1667, 0.3333, 0.47], ["Ga", 0.3333, 0.6667, 0.47], ["Ga", 0.3333, 0.1667, 0.47], ["Ga", 0.5, 0.5, 0.47], ["Ga", 0.6667, 0.8333, 0.47], ["Ga", 0.5, 0.0, 0.47], ["Ga", 0.6667, 0.3333, 0.47], ["Ga", 0.8333, 0.6667, 0.47], ["Ga", 0.8333, 0.1667, 0.47], ["N", 0.1667, 0.6667, 0.4568], ["N", 0.3333, 1.0, 0.4568], ["N", 0.1667, 0.1667, 0.4568], ["N", 0.3333, 0.5, 0.4568], ["N", 0.5, 0.8333, 0.4568], ["N", 0.5, 0.3333, 0.4568], ["N", 0.6667, 0.6667, 0.4568], ["N", 0.8333, 1.0, 0.4568], ["N", 0.6667, 0.1667, 0.4568], ["N", 0.8333, 0.5, 0.4568], ["N", 0.0, 0.8333, 0.4568], ["N", 1.0, 0.3333, 0.4568], ["Ga", 0.1667, 0.6667, 0.4166], ["Ga", 0.3333, 1.0, 0.4166], ["Ga", 0.1667, 0.1667, 0.4166], ["Ga", 0.3333, 0.5, 0.4166], ["Ga", 0.5, 0.8333, 0.4166], ["Ga", 0.5, 0.3333, 0.4166], ["Ga", 0.6667, 0.6667, 0.4166], ["Ga", 0.8333, 1.0, 0.4166], ["Ga", 0.6667, 0.1667, 0.4166], ["Ga", 0.8333, 0.5, 0.4166], ["Ga", 0.0, 0.8333, 0.4166], ["Ga", 1.0, 0.3333, 0.4166], ["N", 0.0, 0.5, 0.4034], ["N", 0.1667, 0.8333, 0.4034], ["N", 0.0, 0.0, 0.4034], ["N", 0.1667, 0.3333, 0.4034], ["N", 0.3333, 0.6667, 0.4034], ["N", 0.3333, 0.1667, 0.4034], ["N", 0.5, 0.5, 0.4034], ["N", 0.6667, 0.8333, 0.4034], ["N", 0.5, 0.0, 0.4034], ["N", 0.6667, 0.3333, 0.4034], ["N", 0.8333, 0.6667, 0.4034], ["N", 0.8333, 0.1667, 0.4034], ["Ga", 0.0, 0.5, 0.3632], ["Ga", 0.1667, 0.8333, 0.3632], ["Ga", 0.0, 0.0, 0.3632], ["Ga", 0.1667, 0.3333, 0.3632], ["Ga", 0.3333, 0.6667, 0.3632], ["Ga", 0.3333, 0.1667, 0.3632], ["Ga", 0.5, 0.5, 0.3632], ["Ga", 0.6667, 0.8333, 0.3632], ["Ga", 0.5, 0.0, 0.3632], ["Ga", 0.6667, 0.3333, 0.3632], ["Ga", 0.8333, 0.6667, 0.3632], ["Ga", 0.8333, 0.1667, 0.3632], ["N", 0.1667, 0.6667, 0.3501], ["N", 0.3333, 1.0, 0.3501], ["N", 0.1667, 0.1667, 0.3501], ["N", 0.3333, 0.5, 0.3501], ["N", 0.5, 0.8333, 0.3501], ["N", 0.5, 0.3333, 0.3501], ["N", 0.6667, 0.6667, 0.3501], ["N", 0.8333, 1.0, 0.3501], ["N", 0.6667, 0.1667, 0.3501], ["N", 0.8333, 0.5, 0.3501], ["N", 0.0, 0.8333, 0.3501], ["N", 1.0, 0.3333, 0.3501], ["H", 0.3333, 1.0, 0.3291], ["H", 0.1667, 0.1667, 0.3291], ["H", 0.3333, 0.5, 0.3291], ["H", 0.5, 0.8333, 0.3291], ["H", 0.6667, 0.6667, 0.3291], ["H", 0.6667, 0.1667, 0.3291], ["H", 0.8333, 0.5, 0.3291], ["H", 0.0, 0.8333, 0.3291], ["H", 1.0, 0.3333, 0.3291], ["Ga", 0.999, 0.5014, 0.9981], ["Ga", 0.1653, 0.8312, 0.0001], ["Ga", 0.9997, 0.9995, 0.0016], ["Ga", 0.1663, 0.3335, 0.0062], ["Ga", 0.3324, 0.6665, 0.9999], ["Ga", 0.3369, 0.1668, 0.0005], ["Ga", 0.5069, 0.5006, 0.0001], ["Ga", 0.6662, 0.8316, 0.0007], ["Ga", 0.5024, 0.9969, 0.9982], ["Ga", 0.6668, 0.3323, 0.0004], ["Ga", 0.8359, 0.6685, 0.0019], ["Ga", 0.8323, 0.1663, 0.9973], ["N", 0.166, 0.665, 0.0128], ["N", 0.335, 0.9985, 0.012], ["N", 0.1692, 0.1671, 0.0133], ["N", 0.3369, 0.4999, 0.0123], ["N", 0.4994, 0.8308, 0.0136], ["N", 0.5014, 0.3332, 0.0139], ["N", 0.6676, 0.6671, 0.0142], ["N", 0.8332, 0.0012, 0.0124], ["N", 0.6656, 0.1644, 0.0126], ["N", 0.8322, 0.4996, 0.0135], ["N", 0.0027, 0.8357, 0.0147], ["N", 0.9996, 0.3334, 0.013], ["Ga", 0.166, 0.6662, 0.0529], ["Ga", 0.3341, 0.9992, 0.0527], ["Ga", 0.1673, 0.1655, 0.0541], ["Ga", 0.3357, 0.5019, 0.0537], ["Ga", 0.5001, 0.8337, 0.0533], ["Ga", 0.501, 0.3337, 0.0535], ["Ga", 0.6671, 0.6671, 0.0537], ["Ga", 0.8327, 0.0006, 0.0529], ["Ga", 0.6661, 0.1659, 0.0527], ["Ga", 0.833, 0.4998, 0.0533], ["Ga", 0.0005, 0.8332, 0.054], ["Ga", 0.9976, 0.3333, 0.0535], ["N", 0.0, 0.5, 0.0665], ["N", 0.1667, 0.8333, 0.0665], ["N", 0.0, 0.0, 0.0665], ["N", 0.1667, 0.3333, 0.0665], ["N", 0.3333, 0.6667, 0.0665], ["N", 0.3333, 0.1667, 0.0665], ["N", 0.5, 0.5, 0.0665], ["N", 0.6667, 0.8333, 0.0665], ["N", 0.5, 0.0, 0.0665], ["N", 0.6667, 0.3333, 0.0665], ["N", 0.8333, 0.6667, 0.0665], ["N", 0.8333, 0.1667, 0.0665], ["Ga", 0.0, 0.5, 0.1068], ["Ga", 0.1667, 0.8333, 0.1068], ["Ga", 0.0, 0.0, 0.1068], ["Ga", 0.1667, 0.3333, 0.1068], ["Ga", 0.3333, 0.6667, 0.1068], ["Ga", 0.3333, 0.1667, 0.1068], ["Ga", 0.5, 0.5, 0.1068], ["Ga", 0.6667, 0.8333, 0.1068], ["Ga", 0.5, 0.0, 0.1068], ["Ga", 0.6667, 0.3333, 0.1068], ["Ga", 0.8333, 0.6667, 0.1068], ["Ga", 0.8333, 0.1667, 0.1068], ["N", 0.1667, 0.6667, 0.1199], ["N", 0.3333, 1.0, 0.1199], ["N", 0.1667, 0.1667, 0.1199], ["N", 0.3333, 0.5, 0.1199], ["N", 0.5, 0.8333, 0.1199], ["N", 0.5, 0.3333, 0.1199], ["N", 0.6667, 0.6667, 0.1199], ["N", 0.8333, 1.0, 0.1199], ["N", 0.6667, 0.1667, 0.1199], ["N", 0.8333, 0.5, 0.1199], ["N", 0.0, 0.8333, 0.1199], ["N", 1.0, 0.3333, 0.1199], ["Ga", 0.1667, 0.6667, 0.1602], ["Ga", 0.3333, 1.0, 0.1602], ["Ga", 0.1667, 0.1667, 0.1602], ["Ga", 0.3333, 0.5, 0.1602], ["Ga", 0.5, 0.8333, 0.1602], ["Ga", 0.5, 0.3333, 0.1602], ["Ga", 0.6667, 0.6667, 0.1602], ["Ga", 0.8333, 1.0, 0.1602], ["Ga", 0.6667, 0.1667, 0.1602], ["Ga", 0.8333, 0.5, 0.1602], ["Ga", 0.0, 0.8333, 0.1602], ["Ga", 1.0, 0.3333, 0.1602], ["N", 0.0, 0.5, 0.1733], ["N", 0.1667, 0.8333, 0.1733], ["N", 0.0, 0.0, 0.1733], ["N", 0.1667, 0.3333, 0.1733], ["N", 0.3333, 0.6667, 0.1733], ["N", 0.3333, 0.1667, 0.1733], ["N", 0.5, 0.5, 0.1733], ["N", 0.6667, 0.8333, 0.1733], ["N", 0.5, 0.0, 0.1733], ["N", 0.6667, 0.3333, 0.1733], ["N", 0.8333, 0.6667, 0.1733], ["N", 0.8333, 0.1667, 0.1733], ["Ga", 0.0, 0.5, 0.2136], ["Ga", 0.1667, 0.8333, 0.2136], ["Ga", 0.0, 0.0, 0.2136], ["Ga", 0.1667, 0.3333, 0.2136], ["Ga", 0.3333, 0.6667, 0.2136], ["Ga", 0.3333, 0.1667, 0.2136], ["Ga", 0.5, 0.5, 0.2136], ["Ga", 0.6667, 0.8333, 0.2136], ["Ga", 0.5, 0.0, 0.2136], ["Ga", 0.6667, 0.3333, 0.2136], ["Ga", 0.8333, 0.6667, 0.2136], ["Ga", 0.8333, 0.1667, 0.2136], ["N", 0.1667, 0.6667, 0.2267], ["N", 0.3333, 1.0, 0.2267], ["N", 0.1667, 0.1667, 0.2267], ["N", 0.3333, 0.5, 0.2267], ["N", 0.5, 0.8333, 0.2267], ["N", 0.5, 0.3333, 0.2267], ["N", 0.6667, 0.6667, 0.2267], ["N", 0.8333, 1.0, 0.2267], ["N", 0.6667, 0.1667, 0.2267], ["N", 0.8333, 0.5, 0.2267], ["N", 0.0, 0.8333, 0.2267], ["N", 1.0, 0.3333, 0.2267], ["H", 0.3333, 1.0, 0.2477], ["H", 0.1667, 0.1667, 0.2477], ["H", 0.3333, 0.5, 0.2477], ["H", 0.5, 0.8333, 0.2477], ["H", 0.6667, 0.6667, 0.2477], ["H", 0.6667, 0.1667, 0.2477], ["H", 0.8333, 0.5, 0.2477], ["H", 0.0, 0.8333, 0.2477], ["H", 1.0, 0.3333, 0.2477], ["O", 0.8011, 0.6664, 0.6156], ["Nb", 0.6557, 0.9917, 0.6375], ["O", 0.9846, 0.6702, 0.8944], ["O", 0.2059, 0.4611, 0.7596], ["O", 0.5702, 0.5432, 0.8191], ["O", 0.7403, 0.0128, 0.8193], ["O", 0.1576, 0.699, 0.7555], ["O", 0.0078, 0.4987, 0.6168], ["O", 0.4198, 0.3339, 0.8639], ["O", 0.2436, 0.5816, 0.6592], ["O", 0.6814, 0.8762, 0.6138], ["O", 0.5115, 0.228, 0.9106], ["O", 0.5993, 0.4957, 0.759], ["Nb", 0.0133, 0.8655, 0.9435], ["O", 0.6792, 0.7869, 0.785], ["Nb", 0.5019, 0.3217, 0.9404], ["O", 0.8282, 0.3433, 0.6683], ["O", 0.2959, 0.0941, 0.6723], ["Nb", 0.7048, 0.0356, 0.8551], ["O", 0.0351, 0.6598, 0.6654], ["O", 0.1353, 0.9612, 0.9128], ["O", 0.0926, 0.6544, 0.8184], ["O", 0.3582, 0.361, 0.9189], ["O", 0.8446, 0.709, 0.9651], ["Nb", 0.3454, 0.5091, 0.6343], ["Nb", 0.8702, 0.7459, 0.6941], ["Nb", 0.5723, 0.5225, 0.8551], ["O", 0.0472, 0.8334, 0.7734], ["O", 0.0053, 0.9946, 0.6128], ["O", 0.8446, 0.8033, 0.9194], ["O", 0.8318, 0.6197, 0.7969], ["Nb", 0.6825, 0.6776, 0.9382], ["Ga", 0.9623, 0.8312, 0.6273], ["O", 0.2708, 0.3748, 0.6712], ["Ga", 0.251, 0.5026, 0.6926], ["O", 0.4114, 0.8121, 0.9072], ["O", 0.9403, 0.4804, 0.8622], ["Nb", 0.7401, 0.1812, 0.6909], ["O", 0.5786, 0.107, 0.6608], ["Nb", 0.1535, 0.6792, 0.6406], ["O", 0.9761, 0.6717, 0.7177], ["Nb", 0.2959, 0.6317, 0.7487], ["O", 0.9734, 0.4926, 0.9619], ["Ga", 0.6712, 0.6207, 0.7862], ["O", 0.4254, 0.563, 0.8701], ["O", 0.7578, 0.4352, 0.7208], ["O", 0.5578, 0.9885, 0.7757], ["Nb", 0.8063, 0.5207, 0.8908], ["O", 0.1317, 0.8237, 0.9629], ["Nb", 0.5758, 0.82, 0.704], ["O", 0.4006, 0.6123, 0.7154], ["Nb", 0.0849, 0.6753, 0.8572], ["O", 0.3363, 0.0595, 0.8686], ["O", 0.7588, 0.5796, 0.671], ["Nb", 0.5693, 0.8623, 0.798], ["O", 0.6399, 0.877, 0.877], ["O", 0.518, 0.2021, 0.7614], ["O", 0.7961, 0.0855, 0.6641], ["O", 0.3332, 0.6613, 0.9619], ["Ga", 0.3629, 0.2788, 0.6801], ["O", 0.0184, 0.0061, 0.9636], ["O", 0.4515, 0.8509, 0.7275], ["O", 0.5113, 0.328, 0.6553], ["Nb", 0.2845, 0.3696, 0.8863], ["Nb", 0.1601, 0.008, 0.8758], ["O", 0.7084, 0.9992, 0.7108], ["Ga", 0.9531, 0.3443, 0.8838], ["O", 0.5517, 0.8454, 0.6672], ["O", 0.6455, 0.8049, 0.963], ["O", 0.4951, 0.4992, 0.6108], ["O", 0.1287, 0.5329, 0.7127], ["Nb", 0.0015, 0.6486, 0.7856], ["O", 0.298, 0.8692, 0.649], ["O", 0.928, 0.4736, 0.7664], ["Nb", 0.9431, 0.471, 0.7276], ["O", 0.215, 0.3595, 0.6142], ["Nb", 0.4729, 0.8004, 0.9411], ["O", 0.4287, 0.318, 0.7147], ["O", 0.8747, 0.1708, 0.8708], ["O", 0.8017, 0.1806, 0.615], ["O", 0.0736, 0.8473, 0.8535], ["O", 0.3345, 0.6508, 0.6131], ["Ga", 0.4463, 0.7582, 0.8709], ["O", 0.5448, 0.5018, 0.9628], ["O", 0.0979, 0.7831, 0.6129], ["O", 0.5126, 0.9998, 0.6143], ["Ga", 0.4903, 0.0295, 0.7433], ["O", 0.714, 0.7512, 0.707], ["Ga", 0.8375, 0.3504, 0.6311], ["O", 0.7478, 0.6428, 0.8706], ["O", 0.6959, 0.3795, 0.6159], ["O", 0.6625, 0.3978, 0.8637], ["O", 0.2471, 0.6946, 0.8668], ["O", 0.4078, 0.7062, 0.7801], ["Nb", 0.5734, 0.3445, 0.7374], ["O", 0.6588, 0.3219, 0.9616], ["O", 0.4839, 0.8264, 0.8341], ["O", 0.8371, 0.3686, 0.9097], ["Nb", 0.6345, 0.5079, 0.6415], ["O", 0.5403, 0.6792, 0.9201], ["O", 0.0143, 0.9102, 0.717], ["Nb", 0.3987, 0.0656, 0.6456], ["O", 0.8868, 0.2877, 0.7183], ["O", 0.8318, 0.1817, 0.9606], ["Ga", 0.8321, 0.3346, 0.9475], ["O", 0.3639, 0.1946, 0.9632], ["O", 0.5217, 0.5785, 0.6565], ["Ga", 0.5153, 0.2144, 0.8723], ["O", 0.5005, 0.9577, 0.9613], ["O", 0.6831, 0.5076, 0.9205], ["O", 0.5924, 0.1602, 0.7149], ["O", 0.1559, 0.1762, 0.8742], ["O", 0.9389, 0.8526, 0.6638], ["O", 0.1364, 0.402, 0.8918], ["Nb", 0.118, 0.853, 0.7372], ["O", 0.5992, 0.1215, 0.8589], ["O", 0.301, 0.9788, 0.7356], ["O", 0.3531, 0.1295, 0.6141]]}, "definitions": "The barrier for holes is the channel's valence edge less the insulator's, and that for electrons is the insulator's conduction edge less the channel's. By our own rule, the glass's valence edge passes over one filled level for every 20 anions, which in oxides usually puts it 0.2 to 0.7 eV under the highest, and with nitrogen can put it further. Its conduction edge passes over up to as many empty levels that are spread over fewer than ten atoms.", "run_times": ["r²SCAN and HSE06 on the channel's crystal (4 atoms): 11 s on 16 vCPUs (Intel Xeon).", "melt, quench and vibrations of the glass with PET-MAD, 6 runs (96 atoms): 2,056 to 3,158 s each on 4 vCPUs (AMD EPYC).", "r²SCAN relaxation of the glass in the DFT code, 6 runs (96 atoms): 209 to 588 s each on 16 vCPUs (AMD EPYC, Intel Xeon).", "levels of the glass in the DFT code, once with HSE06 and twice with dielectric-dependent PBE0, 6 runs (96 atoms): 271 to 577 s each on 16 vCPUs (AMD EPYC, Intel Xeon).", "melt and quench of the insulator on the channel with PET-MAD, 10 runs (286 atoms): 802 to 1,728 s each on 16 vCPUs (AMD EPYC, Intel Xeon).", "r²SCAN relaxation of the stack in the DFT code, 10 runs (376 atoms): 570 to 1,506 s each on 16 vCPUs (Intel Xeon)."]}